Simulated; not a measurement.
{"formula": "Ni5Te", "space_group": "P-62m", "property": "plasma frequency and Fermi velocity", "method": {"name": "r²SCAN", "program": "The DFT code and BoltzTraP2 26.3.1", "known_error": "In our tests on 28 metals, its plasma frequencies missed the measured ones by 13% in the median and were mostly too high, most of all in the magnets Fe and FeSn, at 1.7 and 2.6 times the measured."}, "notes": ["BoltzTraP2 interpolated the bands from 1932 irreducible k-points. The sums over the Fermi surface are at 300 K, without spin–orbit coupling. The plasma frequency is Drude's, unscreened. All electrons are taken to have one mean free path λ, which isn't calculated. Correlations that make electrons heavier are left out.", "These are the figures of the magnetic order that is given, and can change much with that order."], "caution": "The crystal's structure or ground state is in some doubt; see the notes after the results.", "structure": {"cell": {"a": 4.435, "c": 4.198}, "sites": [["Ni", "2c", "1/3", "2/3", 0], ["Ni", "3g", 0.3464, 0, 0.5], ["Te", "1a", 0, 0, 0]], "relaxed_in": "r²SCAN", "starting_structure": "a calculated one from the Alexandria database"}, "values": {"plasma_frequency_eV": 2.85, "rms_fermi_velocity_1e5_m_per_s": 2.02, "resistivity_times_mean_free_path_1e-16_ohm_m2": 13.5, "lowest_plasma_frequency_eV": 2.75, "highest_plasma_frequency_eV": 3.06, "resistivity_times_mean_free_path_along_best_axis_1e-16_ohm_m2": 11.8, "resistivity_times_mean_free_path_along_worst_axis_1e-16_ohm_m2": 14.5}, "ground_state": {"method": "r²SCAN", "program": "dft", "energy_above_hull_meV_per_atom": 152, "magnetic_order": "antiferromagnetic", "kind_of_order_is_decided_in_this_method": false}, "notes_on_the_results": {"notes": ["The plasma frequency is 2.75 eV in the ab plane and 3.06 along c, with a root mean square of 2.85. On their own k-mesh, these sums have 0.91 states per eV and atom at the Fermi level.", "The resistivity times λ is 14.5 × 10⁻¹⁶ Ω m² in the ab plane and 11.8 along c, with a harmonic mean of 13.5.", "The remaining notes are on the crystal's structure and ground state.", "The magnetic order is undecided, since the lowest states are too close to rank with confidence. DFT often gives a metal weak moments that the real one lacks, so this one's may not be real."]}, "run_times": {"this_property": ["r²SCAN single point with band energies, 14 runs (12 atoms, 726 k-points, spin-polarised): from 39 s (bands at 135 k-points) to 1.9 min (bands at 386 k-points) on 16 vCPUs, summing to 16 min.", "BoltzTraP2, band interpolation and Boltzmann transport, 5 runs (12 atoms): from 7 s (20 bands, 64 irreducible k-points) to 43 s (22 bands, 1,932 irreducible k-points) on 4 vCPUs (AMD EPYC), summing to 76 s.", "Together these used 4.4 vCPU-hours."]}}